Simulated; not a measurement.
{"formula": "Y10In3Te3", "space_group": "P-62m", "property": "Bader charges", "method": {"name": "r²SCAN, with Bader's analysis of the density", "program": "our DFT code", "known_error": "In our tests on over 100 crystals, our DFT code's and VASP's mean charges of an element differed by 0.01 e in the median, and by about 0.3 e at most, in perchlorates, where our DFT code's match a calculation with all the electrons."}, "notes": ["Sites are numbered by element in the order of the structure's list, and are given only where an element's atoms differ by 0.05 e or more.", "A Bader charge is not an oxidation state: in a salt it's usually smaller, and in an alloy it also counts how the atoms share the space.", "Our own script averages the atoms' charges, and gives any maximum of the density on a bond between two like atoms of a non-metal or metalloid to those atoms.", "Electrons between the atoms, as in an electride, count as an atom's unless the density has a maximum there.", "The values leave out spin–orbit coupling."], "caution": "The crystal's structure or ground state is in some doubt; see the notes after the results.", "structure": {"cell": {"a": 9.005, "c": 6.436}, "sites": [["Y", "3f", 0.2399, 0, 0], ["Y", "3g", 0.7567, 0, 0.5], ["Y", "4h", "1/3", "2/3", 0.2488], ["In", "3f", 0.6089, 0, 0], ["Te", "3g", 0.3878, 0, 0.5]], "relaxed_in": "r²SCAN", "starting_structure": "a calculated one from the Alexandria database"}, "values": {"mean_charges_e": {"Y": 1.26, "In": -2.36, "Te": -1.83}, "charges_of_unlike_sites_e": {"Y1": 1.31, "Y2": 1.15, "Y3": 1.29}, "mean_basin_volumes_Å3": {"Y": 20.9, "In": 41.7, "Te": 39.5}}, "ground_state": {"method": "r²SCAN", "program": "our DFT code", "energy_above_hull_meV_per_atom": 14, "magnetic_order": "antiferromagnetic"}, "notes_on_the_results": {"notes": ["The remaining notes are on the crystal's structure and ground state.", "Only some starts reach its moments, and DFT often gives such a metal moments that the real one lacks, so this one's may not be real."]}, "run_times": {"this_property": ["Our DFT code, r²SCAN single point with Bader charges (16 atoms, 288 k-points, spin-polarised): 2.6 min on 16 vCPUs (AMD EPYC)."]}}